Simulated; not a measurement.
{"formula": "PbFeO(BO3)", "space_group": "Pnma", "property": "relaxed structure and ground state", "method": {"name": "BEEF-vdW", "program": "VASP 6.6.1", "in_general": "The crystal is relaxed with density functional theory in VASP, a plane-wave PAW code, using BEEF-vdW, a nonlocal van der Waals functional that was trained on molecules, solids and surfaces, with spin. DFT starts from a learned potential's guess (PET-MAD or PET-OMat) where that lies near the starting structure, and from the starting structure too where the guess goes far. A few collinear magnetic orders are tried wherever a moment survives, and the relaxation keeps the starting symmetry unless such an order lowers it. All this is at 0 K, for perfectly ordered crystals, without zero-point energy, spin–orbit coupling or a Hubbard U. VASP gives the energies, forces and stresses, and our own optimiser moves the atoms and the cell, with the stress corrected for the finite cutoff.", "caveats": ["Spin–orbit coupling, which is left out, may narrow or close this gap. In our tests on 186 insulators with lead, pooled over methods from PBE and r²SCAN to hybrids and G₀W₀, it took 0.3 eV off the gap in the median, and up to 1.4."]}, "structure": {"cell": {"a": 6.884, "b": 6.04, "c": 8.79}, "sites": [["Pb", "4c", 0.0429, 0.25, 0.3485], ["Fe", "4a", 0, 0, 0], ["B", "4c", 0.2833, 0.25, 0.7645], ["O", "4c", 0.2002, 0.25, 0.9084], ["O", "4c", 0.3933, 0.25, 0.3964], ["O", "8d", 0.1729, 0.5501, 0.193]], "relaxed_in": "BEEF-vdW", "starting_structure": "a measured one from the Crystallography Open Database", "before_relaxation": {"space_group": "Pnma", "cell": {"a": 7.009, "b": 5.941, "c": 8.334}, "sites": [["Pb", "4c", 0.0562, 0.25, 0.357], ["Fe", "4a", 0, 0, 0], ["B", "4c", 0.28, 0.25, 0.7657], ["O", "4c", 0.182, 0.25, 0.9106], ["O", "4c", 0.3929, 0.25, 0.3845], ["O", "8d", 0.1697, 0.5494, 0.195]]}}, "values": {"volume_Å3_per_atom": 13.05, "density_g_per_cm3": 6.14, "formation_energy_eV_per_atom": -1.686, "band_gap_eV": 0.7, "least_direct_gap_eV": 0.73, "magnetic_order": "antiferromagnetic", "net_spin_moment_μB_per_formula_unit": 0.0, "largest_atomic_spin_moment_μB": 3.6}, "measured": ["Measured at an unlisted temperature: a = 7.009 Å, b = 5.941 Å and c = 8.334 Å (Park et al., Chemistry of Materials, 2003; COD 4000265). The relaxed volume is 5.3% larger. In the measured cell, the relaxed fractional coordinates put every atom within 0.13 Å of its measured place."], "notes_on_the_results": {"notes": ["Relaxed PbFeO(BO₃): space group Pnma, 28 atoms in the primitive cell, 13.05 Å³ per atom, 6.14 g/cm³", "Neighbours: Pb has 4 O (1 at 2.39, 2 at 2.44 and 1 at 2.45 Å) [PbO₄, all to one side, with angles of 70, 75, 96 and 125°]. Fe has 6 O (2 at 1.91, 2 at 2.09 and 2 at 2.20 Å) [FeO₆ octahedron, uneven bonds, angles 83 to 97°]. B has 3 O at 1.39 Å. O1 has 1 B at 1.39 Å and 2 Fe at 2.20 Å. O2 has 2 Fe at 1.91 Å (104° apart) and 2 Pb at 2.39 and 2.45 Å. O3 has 1 B at 1.39 Å, 1 Fe at 2.09 Å (B–O–Fe 128°) and 1 Pb at 2.44 Å. The shortest Fe–Fe distance is 3.02 Å, Pb–Fe 3.43 Å and Pb–Pb 3.85 Å.", "Formation energy: −1.686 eV per atom, from fcc Pb (space group Fm-3m), ferromagnetic bcc Fe (space group Im-3m), α-rhombohedral B (space group R-3m) and O₂ molecules.", "Magnetism: antiferromagnetic, with no net moment. Spins are opposed in all of the Fe–Fe pairs at 3.02 Å. The spins form alternating (010) layers, 3.0 Å apart. The moments within atomic spheres, whose radii are about 0.4 of each atom's shortest bond and so grow with it, are Fe ±3.60, O3 ±0.06 μB.", "This is the lowest state found from 18 collinear starts. On one structure close to the final one, rougher runs with fewer k-points give the states these energies in meV per Fe, by the share of Fe–Fe pairs that are opposed: this order (all at 3.02 Å and none at 5.58 Å), −171; all at 3.02 Å and all at 5.58 Å, −148; half at 3.02 Å and none at 5.58 Å, −94; none at 3.02 Å and all at 5.58 Å, −37; parallel, 0. With each relaxed and with the full k-points, this state lies 147 meV per Fe below parallel spins.", "Band gap (BEEF-vdW): 0.70 eV, indirect, from the zone-boundary point k = (0.5, 0.5, 0.5) to Γ. The least direct gap is 0.73 eV, at the zone-boundary point k = (0, 0.5, 0). Spin–orbit coupling, which is left out, may narrow or close this gap. In our tests on 186 insulators with lead, pooled over methods from PBE and r²SCAN to hybrids and G₀W₀, it took 0.3 eV off the gap in the median, and up to 1.4. Here k is in the reciprocal axes of the conventional cell."]}, "run_times": {"this_calculation": ["The learned potential PET-OMat, first guess at the structure, which DFT may not use (28 atoms): 12 s on 4 vCPUs (Intel Xeon).", "VASP, BEEF-vdW single point, 25 runs: from 99 s (28 atoms, 24 k-points, spin-polarised, light settings) to 26 min (56 atoms, 16 k-points, spin-polarised, light settings) on 32 vCPUs, summing to 3.8 h.", "The learned potential PET-OMat, finite-difference Hessian to precondition DFT's relaxation, 2 runs (28 atoms): 11 to 12 s each on 4 vCPUs (AMD EPYC).", "VASP, BEEF-vdW relaxation, 2 runs (28 atoms, 36 k-points, spin-polarised): 13 min (3 steps) and 26 min (6 steps) on 32 vCPUs (AMD EPYC).", "VASP, BEEF-vdW single point with band energies (28 atoms, 72 k-points, bands at 150 k-points, spin-polarised): 44 min on 32 vCPUs (AMD EPYC).", "Together these used 166 vCPU-hours."]}}